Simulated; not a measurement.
{"formula": "La3Zr7Ir4", "space_group": "C2/m", "property": "relaxed structure and formation energy", "method": {"name": "r²SCAN", "program": "dft", "known_error": "On alloys and other crystals with few anions or none in our tests, it missed measured formation enthalpies by 0.05 eV per atom and volumes by 1.5% on average. Its competing phases and elements may have used any of our builds. Put on one zero, their energies agreed within 0.13 meV per atom in nine of ten, but about one magnetic run in fifty ended in another state."}, "notes": ["A learned potential took the relaxation's first steps, and DFT finished it. No distortion of lower symmetry was looked for, except any that an order of spins or orbitals brings, so the crystal may be unstable against one.", "The values with spin–orbit coupling rest on a further run, with no atom moved. All the others leave it out.", "The hull is built from a list of measured and predicted phases of these elements, in the same method. Most of those were relaxed by a learned potential and then loosely by DFT, which in a few left the potential's cell as it was.", "In our tests the cohesive energies of 22 transition metals missed by 0.4 eV per atom on average, and a compound carries its elements' errors in proportion.", "The states at the Fermi level are averaged over about 0.1 eV.", "A label such as La1 counts that element's sites, in the structure's order.", "The formation energy is relative to double hcp La, ω-Zr (lower in r²SCAN than its usual form) and fcc Ir.", "Our list of phases has no other structure of this formula, so none was compared."], "structure": {"cell": {"a": 17.165, "b": 4.565, "c": 10.422, "beta": 126.64}, "sites": [["La", "2a", 0, 0, 0], ["La", "4i", 0.3092, 0, 0.3107], ["Zr", "2c", 0, 0, 0.5], ["Zr", "4i", 0.1627, 0, 0.425], ["Zr", "4i", 0.3057, 0, 0.9608], ["Zr", "4i", 0.4958, 0, 0.7078], ["Ir", "4i", 0.1151, 0, 0.8508], ["Ir", "4i", 0.3378, 0, 0.7113]], "relaxed_in": "r²SCAN", "before_relaxation": {"source": "a calculated one from the Alexandria database", "space_group": "C2/m", "cell": {"a": 17.112, "b": 4.594, "c": 10.388, "beta": 126.23}, "sites": [["La", "2a", 0, 0, 0], ["La", "4i", 0.3085, 0, 0.309], ["Zr", "2c", 0, 0, 0.5], ["Zr", "4i", 0.1625, 0, 0.4256], ["Zr", "4i", 0.3069, 0, 0.962], ["Zr", "4i", 0.4957, 0, 0.7057], ["Ir", "4i", 0.115, 0, 0.8512], ["Ir", "4i", 0.3379, 0, 0.7129]]}}, "values": {"formation_energy_eV_per_atom": -0.571, "energy_above_hull_meV_per_atom": 83, "cohesive_energy_eV_per_atom": 6.29, "band_gap_eV": 0.0, "states_at_fermi_level_per_eV_per_atom": 0.9, "unenhanced_sommerfeld_coefficient_mJ_per_K2_per_mol_of_atoms": 2.12, "density_g_per_cm3": 9.24, "volume_Å3_per_atom": 23.4, "magnetic_order": "none", "formation_energy_with_spin_orbit_eV_per_atom": -0.574, "band_gap_with_spin_orbit_eV": 0.0, "states_at_fermi_level_with_spin_orbit_per_eV_per_atom": 0.88, "dimensions_of_bonding": 3, "is_polar": false, "nearest_neighbours_Å": {"Zr–Ir": 2.69, "La–Ir": 3.16, "La–Zr": 3.23}, "neighbours": {"La1": "6 Ir (2 at 3.16 and 4 at 3.47 Å) and 10 Zr (2 at 3.56, 4 at 3.77 and 4 at 3.86 Å)", "La2": "10 Zr at 3.23 to 3.61 Å and 4 Ir (2 at 3.31 and 2 at 3.51 Å)", "Zr1": "2 Ir at 2.94 Å, 6 Zr (4 at 3.18 and 2 at 3.32 Å) and 4 La at 3.48 Å [cuboctahedron]", "Zr2": "3 Ir at 2.69 Å, 5 Zr (2 at 3.17 and 3 at 3.32 Å) and 4 La (1 at 3.37, 2 at 3.38 and 1 at 3.56 Å)", "Zr3": "4 Ir (1 at 2.75, 2 at 2.78 and 1 at 2.96 Å), 3 Zr (1 at 3.08 and 2 at 3.38 Å) and 5 La (2 at 3.23, 1 at 3.61 and 2 at 3.86 Å)", "Zr4": "3 Ir (1 at 2.73 and 2 at 2.83 Å), 5 Zr (1 at 3.08, 2 at 3.17 and 2 at 3.18 Å) and 4 La (1 at 3.40, 1 at 3.47 and 2 at 3.77 Å)", "Ir1": "6 Zr at 2.75 to 2.94 Å and 3 La (1 at 3.16 and 2 at 3.51 Å)", "Ir2": "5 Zr (3 at 2.69, 1 at 2.73 and 1 at 2.96 Å) and 4 La (2 at 3.31 and 2 at 3.47 Å)"}, "lowest_mixture_of_other_formulas": [{"formula": "Zr2Ir", "space_group": "Pnma", "share_of_atoms": 0.643, "formation_energy_eV_per_atom": -0.765, "structure_is_from": "Alexandria"}, {"formula": "LaZrIr", "space_group": "P4/nmm", "share_of_atoms": 0.214, "formation_energy_eV_per_atom": -0.757, "structure_is_from": "OQMD"}, {"formula": "La", "share_of_atoms": 0.143}], "energy_above_that_mixture_meV_per_atom": 83}, "notes_on_the_results": {"notes": ["No lower state came from starting with parallel or opposed spins."]}, "run_times": {"relaxation_and_ground_state": ["The learned potential PET-MAD, first guess at the structure, which DFT may not use (14 atoms): 11 s on 4 vCPUs (AMD EPYC).", "r²SCAN single point, 2 runs (14 atoms): 35 s (36 k-points, spin-polarised) and 47 s (96 k-points, light settings) on 4 vCPUs (Intel Xeon).", "r²SCAN single point, 22 runs (14 atoms): from 9 s to 50 s (both of those: 96 k-points, spin-polarised, light settings) on 16 vCPUs, summing to 8.2 min.", "r²SCAN relaxation (14 atoms, 135 k-points, 7 steps): 51 s on 16 vCPUs (Intel Xeon).", "r²SCAN single point with band energies (14 atoms, 135 k-points, bands at 218 k-points): 52 s on 16 vCPUs (Intel Xeon).", "r²SCAN single point with density of states (14 atoms, 81 k-points, 648-point k-mesh for the density of states): 30 s on 16 vCPUs (Intel Xeon).", "r²SCAN+SOC single point with density of states (14 atoms, 81 k-points, 648-point k-mesh for the density of states): 2.0 min on 16 vCPUs (Intel Xeon).", "Together these used 3.4 vCPU-hours."]}}